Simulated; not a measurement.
{"formula": "DyRu4B4", "space_group": "I4_1/acd", "property": "orbital make-up of the electronic states", "method": {"name": "r²SCAN, with Löwdin's projections of the states", "program": "our DFT code", "known_error": "In our tests on 61 crystals, our DFT code and VASP agreed within 0.05 eV on a centre and 1 point on a share nine times in ten, but another choice of orbitals often changes a share by 10 to 60% of itself, and typically moves a centre by 0.1 eV, or by 0.3 for an early metal's d and 0.7 for a metal's p."}, "notes": ["Our DFT code projects the states on free atoms' orbitals, made orthogonal by Löwdin's method, and our own script averages over energy, so counts and shares are approximate.", "A shell's centre is the mean energy of the middle 80% of its filled states, over all its element's atoms, and its marks are the means around their 10% and 90% points. Its count includes its share of the bonds, so a formally empty shell has one too.", "Energies are from the Fermi level, and states are counted down to −12 eV, or −17 for Dy 5d and B 2p. A shell may have gaps between its marks, so its centre is a mean and needn't be a level. Weight in a distant band can pull a mark far out, and the centre too.", "Densities of states are of both spins, and are converged to about 5%, except beside narrow peaks and in dips. Those at the Fermi level are averaged over about 0.1 eV, so beside a steep edge they take in its tail.", "The rest of the states lies in shells that aren't named, such as most elements' outer s, or in no orbital, as between the atoms. Most metals' empty p shells aren't projected on, so their neighbours' counts and shares take in part of that weight.", "The d shell of Dy is wide enough to take in part of the neighbours' states, so its weight in the filled states and at the Fermi level can be too high.", "The remaining notes are on the crystal's structure and ground state.", "Dy is calculated as trivalent, with its 4f electrons held in the core, so their moment and levels are left out. Its PAW file is pslibrary's, regenerated with an added f projector that was set by agreement with VASP."], "structure": {"origin_choice": 2, "cell": {"a": 7.441, "c": 14.978}, "sites": [["Dy", "8b", 0, 0.25, 0.125], ["Ru", "32g", 0.1153, 0.1018, 0.4366], ["B", "32g", 0.1411, 0.0828, 0.2936]], "relaxed_in": "r²SCAN", "starting_structure": "a calculated one from the Materials Project"}, "values": {"filled_shells": {"Dy 5d": {"electrons_per_atom": 2.0, "centre_eV": -2.97, "lower_mark_eV": -8.0, "upper_mark_eV": -0.3}, "Ru 4d": {"electrons_per_atom": 7.2, "centre_eV": -2.83, "lower_mark_eV": -6.0, "upper_mark_eV": -0.5}, "B 2p": {"electrons_per_atom": 2.4, "centre_eV": -4.24, "lower_mark_eV": -7.3, "upper_mark_eV": -1.4}}, "states_at_the_fermi_level_per_eV_per_atom": 0.77, "mean_states_per_eV_per_atom_in_ranges_from_the_fermi_level": {"−1.5 to 0 eV": 0.79, "−0.3 to 0 eV": 0.93, "0 to 0.3 eV": 0.37, "0 to 1.5 eV": 0.27}, "shares_at_the_fermi_level_percent": {"Ru 4d": 73, "B 2p": 13, "Dy 5d": 8, "the rest": 6}, "states_at_the_fermi_level_per_eV_per_atom_of_its_element": {"Dy 5d": 0.54, "Ru 4d": 1.26, "B 2p": 0.22}}, "ground_state": {"method": "r²SCAN", "program": "our DFT code", "energy_above_hull_meV_per_atom": 0, "magnetic_order_without_4f_moments": "none"}, "notes_on_the_results": {"notes": ["Within 1.5 eV of the Fermi level the density of states, per eV and atom and averaged over about 0.1 eV, is highest (0.96) at −0.25 eV. Within 1.5 eV of the Fermi level it is lowest (0.021) at +0.45 eV."]}, "run_times": {"this_property": ["Our DFT code, r²SCAN single point with density of states (36 atoms, 6×6×6 k-mesh, 10×10×10 k-mesh for the density of states): 72 s on 16 vCPUs (AMD EPYC)."]}}